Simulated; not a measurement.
{"formula": "CsCuZrSe3", "space_group": "Cmcm", "property": "band gap", "method": {"name": "HSE06, without phonons or spin–orbit coupling, but for the values that name the coupling", "program": "dft", "known_error": "In our tests on nine compounds of Cu with an early transition metal, HSE06 was usually too wide, by 0.3 eV on average, and in two such oxides of Ag it was within 0.25."}, "values": {"band_gap_eV": 1.0, "gap_type": "direct", "valence_top_at": "Γ", "conduction_bottom_at": "Γ", "least_direct_gap_eV": 1.0, "band_gap_with_spin_orbit_eV": 0.97}, "structure": {"cell": {"a": 3.902, "b": 15.871, "c": 10.21}, "sites": [["Cs", "4c", 0, 0.2556, 0.25], ["Cu", "4c", 0, 0.534, 0.25], ["Zr", "4a", 0, 0, 0], ["Se", "4c", 0, 0.9418, 0.25], ["Se", "8f", 0, 0.3854, 0.5511]], "relaxed_in": "r²SCAN+rVV10", "starting_structure": "a measured one from the Crystallography Open Database"}, "ground_state": {"method": "r²SCAN+rVV10", "program": "dft", "energy_above_hull_meV_per_atom": 0, "band_gap_eV": 0.5, "magnetic_order": "none"}, "notes_on_the_results": {"notes": ["The gap with spin–orbit coupling is HSE06's, less the 0.03 eV that the coupling takes from the gap in r²SCAN on this structure."]}, "run_times": {"this_property": ["HSE06 single point with band energies (12 atoms, 81 k-points, bands at 5 k-points): 52 s on 16 vCPUs (AMD EPYC).", "r²SCAN single point, 2 runs (12 atoms): 14 s (48 k-points) and 19 s (120 k-points) on 4 vCPUs (AMD EPYC).", "r²SCAN single point with band energies (12 atoms, 80 k-points, bands at 99 k-points): 15 s on 16 vCPUs (AMD EPYC).", "r²SCAN single point with band energies (12 atoms, 80 k-points, bands at 8 k-points): 19 s on 4 vCPUs (AMD EPYC).", "r²SCAN+SOC single point with band energies (12 atoms, 81 k-points, with a search for the band edges over many further k-points): 22 s on 16 vCPUs (AMD EPYC).", "Together these used 27 vCPU-minutes.", "Of these, the runs added for a study of the band edges with spin–orbit coupling (methods run: r²SCAN, r²SCAN+SOC) used 13 vCPU-minutes.", "A calculation may also rest on runs that weren't added for it."]}}